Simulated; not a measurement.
{"formula": "Tl2ZnGeSe4", "space_group": "I-42m", "property": "effective masses", "method": {"name": "r²SCAN+rVV10 without spin–orbit coupling or phonons, as the bare bands' conductivity masses, averaged over each edge's carriers at 300 K", "program": "The DFT code and BoltzTraP2 26.3.1", "known_error": "Without spin–orbit coupling, masses in compounds of Tl, Pb, Bi, Po or At can be far off, and in our tests on two lead chalcogenides were about four times the measured ones or more."}, "notes": ["A carrier's mass is the harmonic mean over directions.", "The distance to the next band is the least at one k-point, among the states within 0.1 eV of the edge.", "Spin–orbit coupling on its heavy atoms can change the masses markedly.", "Coordinates of k are in the reciprocal axes of the conventional cell.", "The remaining notes are on the crystal's structure and ground state.", "Without spin–orbit coupling, a narrow gap in r²SCAN+rVV10 of a compound of Sb, Te, Hg or Tl can be too wide as well as too narrow.", "With spin–orbit coupling a gap in r²SCAN+rVV10 is usually too narrow, so it needn't be nearer the real one than the gap without."], "structure": {"cell": {"a": 8.005, "c": 6.439}, "sites": [["Tl", "4c", 0, 0.5, 0], ["Zn", "2a", 0, 0, 0], ["Ge", "2b", 0, 0, 0.5], ["Se", "8i", 0.1615, 0.1615, 0.2633]], "relaxed_in": "r²SCAN+rVV10", "starting_structure": "a calculated one, made by putting other elements into a structure from the Materials Project or the Crystallography Open Database and relaxing it with the learned potential PET-OMat"}, "values": {"electron_mass_mₑ": 0.41, "electron_masses_by_direction_mₑ": {"in the ab plane": 0.45, "along c": 0.34}, "electron_density_of_states_mass_mₑ": 0.4, "effective_density_of_conduction_states_at_300_K_per_cm3": 6.3e+18, "conduction_bottom_at": "zone-boundary point k = (1, 0, 0)", "distance_to_the_next_conduction_band_eV": 1.31, "hole_mass_mₑ": 0.6, "hole_masses_by_direction_mₑ": {"in the ab plane": 0.42, "along c": 5.3}, "hole_density_of_states_mass_mₑ": 1.2, "effective_density_of_valence_states_at_300_K_per_cm3": 3.1e+19, "valence_top_at": "zone-boundary point k = (1, 0, 0)", "distance_to_the_next_valence_band_eV": 0.74}, "ground_state": {"method": "r²SCAN+rVV10", "program": "dft", "energy_above_hull_meV_per_atom": 0, "magnetic_order": "none"}, "run_times": {"this_property": ["r²SCAN+rVV10 single point with band energies (8 atoms, 5×5×5 k-mesh, bands at 36 k-points): 20 s on 4 vCPUs (Intel Xeon).", "r²SCAN+rVV10 single point with band energies, 5 runs (8 atoms, 5×5×5 k-mesh): from 8 s (bands at 86 k-points) to 26 s (bands at 320 k-points) on 16 vCPUs (Intel Xeon), summing to 75 s.", "BoltzTraP2, band interpolation and Boltzmann transport (8 atoms, 2 bands, 302 irreducible k-points): 7 s on 4 vCPUs (Intel Xeon).", "Together these used 22 vCPU-minutes."]}}